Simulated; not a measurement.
{"formula": "TlMnAs3S6", "space_group": "P31c", "property": "phonon spectrum", "method": {"name": "harmonic phonons by finite displacements in r²SCAN", "program": "The DFT code for the forces and phonopy 4.13 for the dynamical matrices, with our own scripts for the force constants, their interpolation and the sums", "known_error": "In our tests of r²SCAN on magnetic insulators, mostly with a U, the highest optical frequency at Γ, without any longitudinal shift, was typically 1% from the measured one and at worst 35% (17 crystals), and the entropy, which lacks the spins' part, up to 22% too low (4). Those tests had phonopy's usual interpolation, and not this one, which hasn't been tested against measurement. It's least sure for the softest sound waves, which it can make too stiff or too soft, and so for the displacements, above all in layers, chains or molecules."}, "notes": ["The force constants are from frozen waves at 6 distinct wavevectors, on a superlattice that is at least 12 Å across.", "Its magnetic state has less symmetry than its space group, as has any distortion that comes with it, which can split modes, and where it makes two kinds of one named point, the softer is listed.", "The LO–TO splitting is from Born charges and ε∞ found by perturbation theory with PBEsol+U, on the crystal as relaxed in PBEsol+U, with a U of 3.9 eV on Mn, so the longitudinal modes and the highest frequency are less sure than the rest.", "The optical frequencies at Γ are without the shift of the longitudinal modes.", "The sums over the modes are given whether or not the crystal survives to each temperature, and leave out anharmonicity, thermal expansion and the spins' part.", "An instability between the calculated wavevectors could be missed, as could a weak one to a uniform strain.", "The Debye temperature is that of a Debye spectrum with the same mean frequency, and can lie far from the usual one, which rests on the sound waves.", "The vibrations are calculated without spin–orbit coupling, which can shift them with such heavy atoms.", "The remaining notes are on the crystal's structure and ground state.", "r²SCAN can choose the wrong magnetic order, or give one to a crystal that really has none."], "caution": "The crystal's structure or ground state is in some doubt; see the notes after the results.", "structure": {"cell": {"a": 9.848, "c": 6.467}, "sites": [["Tl", "2b", "1/3", "2/3", 0], ["Mn", "2a", 0, 0, 0.2302], ["As", "6c", 0.0784, 0.3686, 0.4336], ["S", "6c", 0.0344, 0.4966, 0.7033], ["S", "6c", 0.1163, 0.2402, 0.9823]], "relaxed_in": "r²SCAN", "starting_structure": "a measured one from the Crystallography Open Database"}, "values": {"has_imaginary_modes": false, "highest_frequency_cm-1": 394, "optical_frequencies_at_gamma_cm-1": [26, 26, 40, 40, 40, 41, 44, 44, 60, 63, 68, 68, 72, 83, 92, 92, 96, 96, 111, 111, 116, 121, 121, 127, 129, 129, 132, 137, 137, 141, 151, 151, 172, 172, 174, 184, 213, 213, 215, 215, 218, 227, 227, 232, 252, 282, 283, 283, 309, 309, 311, 318, 318, 325, 357, 357, 363, 379, 379, 381, 386, 392, 392], "highest_longitudinal_frequency_at_gamma_cm-1": 394, "frequencies_at_zone_boundary_cm-1": {"M": [13, 23, 26, 27, 32, 34, 37, 40, 44, 44, 47, 60, 68, 70, 72, 74, 82, 90, 91, 93, 94, 108, 111, 118, 118, 120, 128, 128, 132, 136, 136, 139, 140, 152, 152, 168, 171, 178, 181, 213, 213, 215, 218, 219, 230, 232, 241, 249, 282, 283, 283, 309, 310, 310, 319, 320, 322, 358, 359, 365, 380, 382, 384, 386, 393, 393], "L": [26, 26, 34, 34, 41, 41, 60, 60, 61, 61, 65, 65, 74, 74, 76, 76, 78, 78, 99, 99, 100, 100, 102, 102, 117, 117, 118, 118, 135, 135, 148, 148, 154, 154, 162, 162, 193, 193, 194, 194, 206, 206, 216, 216, 221, 221, 236, 236, 313, 313, 316, 316, 320, 320, 328, 328, 330, 330, 336, 336, 381, 381, 382, 382, 385, 385], "A": [34, 34, 34, 34, 35, 35, 59, 59, 59, 59, 67, 67, 76, 76, 76, 76, 76, 76, 100, 100, 100, 100, 101, 101, 117, 117, 117, 117, 135, 135, 154, 154, 154, 154, 160, 160, 193, 193, 193, 193, 206, 206, 218, 218, 218, 218, 238, 238, 313, 313, 313, 313, 326, 326, 329, 329, 329, 329, 336, 336, 382, 382, 383, 383, 383, 383]}, "dispersion_cm-1": {"(ζ, 0, 0)": {"ζ = 0": [0, 0, 0, 26, 28, 40, 40, 41, 41, 44, 46, 60, 63, 68, 72, 73, 83, 92, 92, 96, 96, 111, 111, 116, 121, 122, 127, 129, 131, 132, 137, 137, 141, 151, 151, 172, 173, 174, 184, 213, 213, 215, 218, 219, 227, 232, 240, 252, 282, 283, 283, 309, 309, 311, 318, 319, 325, 357, 363, 363, 379, 381, 383, 387, 392, 394], "ζ = 1/4*": [10, 16, 19, 25, 30, 37, 38, 41, 42, 44, 47, 61, 64, 69, 72, 74, 83, 91, 92, 95, 95, 109, 111, 117, 120, 121, 128, 129, 132, 133, 137, 137, 141, 151, 152, 170, 172, 177, 183, 213, 213, 216, 218, 219, 230, 232, 240, 251, 282, 283, 283, 309, 310, 311, 319, 319, 324, 357, 361, 365, 379, 382, 383, 386, 392, 394], "ζ = 1/2": [13, 23, 26, 27, 32, 34, 37, 40, 44, 44, 47, 60, 68, 70, 72, 74, 82, 90, 91, 93, 94, 108, 111, 118, 118, 120, 128, 128, 132, 136, 136, 139, 140, 152, 152, 168, 171, 178, 181, 213, 213, 215, 218, 219, 230, 232, 241, 249, 282, 283, 283, 309, 310, 310, 319, 320, 322, 358, 359, 365, 380, 382, 384, 386, 393, 393]}, "(ζ, ζ, 0)": {"ζ = 0": [0, 0, 0, 26, 28, 40, 40, 41, 41, 44, 46, 60, 63, 68, 72, 73, 83, 92, 92, 96, 96, 111, 111, 116, 121, 122, 127, 129, 131, 132, 137, 137, 141, 151, 151, 172, 173, 174, 184, 213, 213, 215, 218, 219, 227, 232, 240, 252, 282, 283, 283, 309, 309, 311, 318, 319, 325, 357, 363, 363, 379, 381, 383, 387, 392, 394], "ζ = 1/3*": [10, 27, 27, 28, 34, 34, 36, 36, 44, 44, 49, 59, 68, 71, 71, 75, 82, 90, 90, 94, 94, 110, 110, 118, 119, 119, 127, 127, 132, 136, 136, 140, 140, 152, 152, 169, 169, 179, 181, 213, 213, 216, 216, 218, 231, 237, 237, 249, 282, 282, 283, 310, 310, 310, 320, 320, 321, 359, 359, 365, 381, 381, 382, 386, 393, 393], "ζ = 1/2": [13, 23, 26, 27, 32, 34, 37, 40, 44, 44, 47, 60, 68, 70, 72, 74, 82, 90, 91, 93, 94, 108, 111, 118, 118, 120, 128, 128, 132, 136, 136, 139, 140, 152, 152, 168, 171, 178, 181, 213, 213, 215, 218, 219, 230, 232, 241, 249, 282, 283, 283, 309, 310, 310, 319, 320, 322, 358, 359, 365, 380, 382, 384, 386, 393, 393]}, "(0, 0, ζ)": {"ζ = 0": [0, 0, 0, 26, 26, 40, 40, 40, 41, 44, 44, 62, 63, 67, 67, 76, 83, 92, 92, 96, 96, 111, 111, 117, 121, 121, 129, 129, 132, 134, 137, 137, 141, 151, 151, 172, 172, 184, 190, 213, 213, 215, 215, 218, 227, 227, 233, 252, 283, 283, 309, 309, 311, 318, 318, 325, 325, 357, 357, 363, 379, 379, 381, 388, 392, 392], "ζ = 1/4*": [22, 22, 33, 34, 34, 39, 42, 42, 57, 64, 64, 66, 68, 70, 70, 77, 80, 85, 85, 94, 94, 108, 108, 115, 115, 121, 122, 127, 127, 139, 139, 143, 143, 159, 159, 176, 179, 179, 195, 204, 204, 216, 217, 217, 224, 224, 234, 247, 295, 295, 314, 314, 315, 319, 319, 327, 329, 348, 348, 353, 379, 379, 380, 386, 389, 389], "ζ = 1/2": [34, 34, 34, 34, 35, 35, 59, 59, 59, 59, 67, 67, 76, 76, 76, 76, 76, 76, 100, 100, 100, 100, 101, 101, 117, 117, 117, 117, 135, 135, 154, 154, 154, 154, 160, 160, 193, 193, 193, 193, 206, 206, 218, 218, 218, 218, 238, 238, 313, 313, 313, 313, 326, 326, 329, 329, 329, 329, 336, 336, 382, 382, 383, 383, 383, 383]}}, "density_of_states": {"bin_width_cm-1": 20, "percent_of_modes": [1, 8, 6, 11, 7, 7, 8, 6, 3, 3, 7, 5, 1, 0, 2, 8, 5, 3, 2, 8]}, "mean_frequency_cm-1": 181, "mean_frequency_by_element_cm-1": {"Tl": 39, "Mn": 128, "As": 163, "S": 222}, "debye_temperature_of_the_mean_frequency_K": 347, "widest_gap_cm-1": 30, "branch_groups": [{"branches": 48, "range_cm-1": [0, 252], "kinetic_energy_percent": {"S": 47, "As": 28, "Tl": 12, "Mn": 12}}, {"branches": 12, "range_cm-1": [282, 365], "kinetic_energy_percent": {"S": 73, "As": 26}}, {"branches": 6, "range_cm-1": [379, 394], "kinetic_energy_percent": {"S": 75, "As": 25}}], "zero_point_energy_meV_per_atom": 33.7, "vibrational_free_energy_meV_per_atom": {"50 K": 32, "100 K": 27, "200 K": 5, "298 K": -27, "600 K": -168, "1000 K": -414}, "vibrational_entropy_J_per_K_mol_atoms": {"50 K": 6.2, "100 K": 14.3, "200 K": 27.0, "298 K": 35.8, "600 K": 52.5, "1000 K": 65.0}, "isochoric_heat_capacity_J_per_K_mol_atoms": {"50 K": 8.6, "100 K": 15.1, "200 K": 21.0, "298 K": 22.9, "600 K": 24.4, "1000 K": 24.7}, "isochoric_specific_heat_at_298_K_J_per_g_K": 0.373, "mean_on_site_force_constant_N_per_m": {"Tl": 23, "Mn": 62, "As": 176, "S": 115}, "rms_displacement_along_one_axis_at_298_K_Å": {"Tl": 0.193, "Mn": 0.136, "As": 0.14, "S": 0.146}, "rms_displacement_along_one_axis_at_0_K_Å": {"Tl": 0.05, "Mn": 0.054, "As": 0.049, "S": 0.059}, "rms_displacement_by_axis_at_298_K_Å": {"Tl": {"c": 0.167, "perpendicular to c": 0.205}, "Mn": {"c": 0.114, "perpendicular to c": 0.146}, "As": {"c": 0.123, "perpendicular to c": 0.148}, "S": {"c": 0.118, "perpendicular to c": 0.158}}}, "ground_state": {"method": "r²SCAN", "program": "dft", "energy_above_hull_meV_per_atom": 4, "magnetic_order": "antiferromagnetic"}, "notes_on_the_results": {"notes": ["For the interpolation, each force constant, apart from the dipoles' part, which is summed by Ewald's method, is shared among its pair's periodic images, with weights that fall as the seventh power of their distance, and the shares are then adjusted to meet Born and Huang's conditions of rotational invariance and zero stress. That leaves the modes at the superlattice's own wavevectors as they were calculated.", "The zone's boundary is listed only where a wave doubles the cell. The softest mode there has 67% of its kinetic energy on Tl, 17% on As and 16% on S, and moves the atoms mostly perpendicular to c. Tl moves furthest.", "The forces are those of its calculated antiferromagnetic order at 0 K.", "The dispersion's lines are in the reciprocal axes of the conventional cell, and run from Γ up to the wave that doubles the primitive cell. A point with * is interpolated, which is least sure for the lowest branches, and can make a real mode imaginary, or an imaginary one real. At ζ = 0 the longitudinal modes have their shift for that direction. The moments make some equivalent directions unlike. Each line is only one of those, and its indices don't say which.", "The remaining notes are on the crystal's structure and ground state.", "Without a U, the gap in r²SCAN of a compound with moments on an open d shell can be several times too narrow."]}, "run_times": {"this_property": ["r²SCAN single point, 298 runs (spin-polarised): from 36 s (44 atoms, 24 k-points) to 2.4 min (88 atoms, 12 k-points) on 16 vCPUs, summing to 6.8 h.", "PBEsol+U single point (44 atoms, 12 k-points, spin-polarised): 19 s on 16 vCPUs (AMD EPYC).", "PBEsol+U relaxation, 2 runs (44 atoms, spin-polarised): 47 s (12 k-points, 9 steps) and 50 s (40 k-points, 2 steps) on 16 vCPUs (AMD EPYC).", "PBEsol+U single point with band energies, 4 runs (44 atoms, 40 k-points, spin-polarised): from 75 s (bands at 10 k-points) to 2.8 min (bands at 50 k-points) on 16 vCPUs (AMD EPYC), summing to 8.8 min.", "PBEsol+U DFPT permittivity and Born charges with their ground state (44 atoms, 24 k-points, further k-points of its own for the field's response, spin-polarised): 9.9 min on 16 vCPUs (AMD EPYC).", "phonopy, phonon spectrum and thermal properties from given force constants (22 atoms): 7 s on 4 vCPUs (Intel Xeon).", "phonopy, phonon spectrum and thermal properties from given force constants (22 atoms): 29 s on 1 vCPU (Intel Xeon).", "phonopy, phonon density of states from given force constants (22 atoms): 8 s on 1 vCPU (Intel Xeon).", "phonopy, phonon dispersion from given force constants (22 atoms): 1 s on 1 vCPU (Intel Xeon).", "Together these used 115 vCPU-hours."]}}